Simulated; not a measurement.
{"formula": "Na4SeS", "space_group": "P4/mmm", "property": "spin–orbit splittings at the band edges", "method": {"name": "r²SCAN with spin–orbit coupling", "program": "dft", "known_error": "In our tests on 11 semiconductors with no atom heavier than tellurium, r²SCAN's split-off energies were typically 5% under the measured ones (in Carrier and Wei, arXiv:cond-mat/0403409), while its gaps are usually too narrow, and its spin splittings have had only one test against measurement (Sakano et al., arXiv:1205.3005)."}, "notes": ["The bands, and so the gap, were made self-consistent with spin–orbit coupling, with no atom moved.", "The crystal has an inversion, which with time reversal keeps every level twofold, so no band's spins are split.", "The remaining notes are on the crystal's structure and ground state.", "The gap in r²SCAN is typically 20 to 30% too narrow, by our tests."], "structure": {"cell": {"a": 4.698, "c": 6.656}, "sites": [["Na", "4i", 0, 0.5, 0.257], ["Se", "1a", 0, 0, 0], ["S", "1d", 0.5, 0.5, 0.5]], "relaxed_in": "r²SCAN", "starting_structure": "a calculated one from the Materials Project"}, "values": {"r²SCAN_gap_without_the_coupling_eV": 2.82, "r²SCAN_gap_with_the_coupling_eV": 2.73, "valence_top_at": "Γ", "conduction_bottom_at": "Γ", "valence_split_off_energy_eV": 0.23, "valence_spin_splitting_meV": 0, "valence_spin_splitting_coefficient_α_eV_Å": 0, "conduction_spin_splitting_meV": 0, "conduction_spin_splitting_coefficient_α_eV_Å": 0}, "ground_state": {"method": "r²SCAN", "program": "dft", "energy_above_hull_meV_per_atom": 4, "magnetic_order": "none"}, "notes_on_the_results": {"notes": ["Without the coupling, the valence edge at Γ has three levels within 39 meV. With it, the second pair of levels there lies 41 meV lower than the first, and the third 256 meV lower. That fits one threefold level which the crystal field has split, with a split-off energy of 233 meV, though the levels' orbitals weren't examined.", "Without the coupling, the conduction edge isn't a threefold level that lies clear of the other bands, so it gets no split-off energy."]}, "run_times": {"this_property": ["r²SCAN+SOC single point with band energies (6 atoms, 64 k-points, with a search for the band edges over many further k-points): 6 s on 16 vCPUs (Intel Xeon)."]}}